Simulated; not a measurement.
{"formula": "Pd3P2S8", "space_group": "P-3m1", "property": "the gap and the moments in HISS, a hybrid with two range separations", "method": {"name": "a middle-range hybrid, starting from the crystal as relaxed in r²SCAN+rVV10", "program": "dft", "run_in": "HISS", "in_general": "HISS has exact exchange only at middle range (Lucero et al., 2012). Spin–orbit coupling and zero-point motion are left out. Allowing for those, in our tests it usually beat HSE06 in main-group semiconductors above 1.5 eV (tetrahedral ones mostly within 0.3), copper and silver halides, and wide-gap ionic crystals, though there it stays too narrow. Narrower gaps were too wide, and transition-metal oxides' by up to 3 eV. The DFT code gives the levels and the moments, and our own scripts find the band edges among them.", "caveats": ["The authors of HISS fitted its three parameters partly to the band gaps of a small set of solids, and this crystal may have been among them."]}, "notes": ["The DFT code calculated the crystal as relaxed in r²SCAN+rVV10, with no atom moved, in HISS, which has exact exchange only at middle range, on PBE: at most 36%, where two electrons are 0.8 Å apart, and none where they meet or are far apart."], "structure": {"cell": {"a": 6.882, "c": 7.242}, "sites": [["Pd", "3e", 0.5, 0, 0], ["P", "2d", "1/3", "2/3", 0.3333], ["S", "2d", "1/3", "2/3", 0.5972], ["S", "6i", 0.1794, 0.8206, 0.1872]], "relaxed_in": "r²SCAN+rVV10", "starting_structure": "a measured one from the Crystallography Open Database"}, "values": {"band_gap_by_HISS_in_eV": 3.13, "excess_of_the_least_direct_gap_over_the_band_gap_by_HISS_in_eV": 0.26}, "notes_on_the_results": {"notes": ["Band gap (HISS): 3.13 eV, indirect, from A to K. The least direct gap is 3.40 eV, at K. r²SCAN+rVV10's own gap is 1.69 eV, and its least direct gap is 1.83 eV."]}, "run_times": {"this_calculation": ["HISS single point with band energies (13 atoms, 48 k-points, bands at 1 k-point): 50 s on 16 vCPUs (AMD EPYC)."]}}